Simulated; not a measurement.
{"formula": "SiC", "crystal": "3C-SiC", "space_group": "F-43m", "property": "how much a point defect lowers the lattice thermal conductivity", "of": {"defect": "Gd on Si's site", "site": "4a (0, 0, 0)", "charge": -1, "unpaired_electrons": 0, "guest's_distance_from_that_site_in_r²SCAN_Å": 0.0, "masses_amu": {"Gd": 157.2, "Si": 28.1}, "1e20_per_cm3_as_percent_of_the_atoms": 0.1}, "series": ["Defects on Si's site in 3C-SiC, at a charge of −1, as scatterers of heat", "Gd on Si's site in 3C-SiC, at each charge, as a scatterer of heat", "Gd on Si's site in different crystals, at a charge of −1, as a scatterer of heat"], "method": {"programs": "VASP 6.6.1 for the forces, phono3py 4.13 for three-phonon scattering and the Boltzmann equation, FourPhonon 1.3 for four-phonon scattering, and our own scripts for the sum over the three lowest branches, isotope scattering (by Tamura's formula), relaxations, force constants and T-matrix", "steps": ["The defect's spin and starting structure were taken from a separate search of ours in VASP, among several structures. By that search's energies in r²SCAN, set against HSE06's band edges, this is its stable charge for Fermi levels from 1.21 to 2.23 eV above the valence-band top, in a gap of 2.23 eV.", "It was relaxed in r²SCAN in supercells of 64 and 216 sites, and from r²SCAN's structure in HSE06 and in PBEsol in 64, each at that method's own lattice constants, in a uniform background charge. Since one k-point can distort a defect in the small supercell, r²SCAN relaxed it there with 4 symmetric ones, and the force that one alone then leaves was taken out of the other two methods' relaxations. Its distances and stretching constants are given for the large supercell in r²SCAN, and for the small one in the other two.", "In each of those, force constants were calculated for the guest and its first neighbours, and for any far-moved or spin-bearing atoms and their neighbours, by moves of ±0.02 Å, with symmetry used for equivalent atoms. In r²SCAN's small supercell that was done for the nearest 17 atoms, out to about the second neighbours, and every method takes the outer ones' part from there. HSE06 and PBEsol take the change from the small supercell to the large one from r²SCAN. Further out, to about 8 Å, the change in the force constants comes from the defect's strain and the pure crystal's third-order constants.", "Each phonon's rate of scattering is the T-matrix's, which holds to all orders for one defect in an endless crystal (after Mingo and others, 2010). It's averaged over the defect's orientations, multiplied by the concentration, and added to the phonon's other rates. A rate that is given for a frequency is a weighted mean over the phonons within about 12% of it, each scaled to it as the fourth power (or within about 20% and as the square, for the pure crystal's). So near a sharp resonance it can be far from the rate at that very frequency. Mass and bonds interfere, so their separate parts don't add up to the whole. A resonance here is a frequency at which one scattering channel's phase shift rises through an odd multiple of π/2, where that channel scatters as strongly as it can. It may be sharp or very broad, and is counted only if the shift goes on by at least 0.1π before it falls back. The shifts are found with the crystal's spectrum smoothed over about 0.2% of its highest frequency, so a resonance that needs a sharper feature of that spectrum, such as a flat band's edge, isn't counted. In 200 tests on coarser grids of frequencies and wavevectors, 96% gave the same result within 3%. In the others the lowest resonance moved by up to 60%, or was found on only one grid.", "The pure crystal was relaxed in each method, at 0 K and with no thermal expansion. HSE06's was relaxed in r²SCAN with the hybrid's change in the forces and stress added, as found in a supercell of 64 atoms.", "Its harmonic force constants come from moving each atom by ±0.02 Å, in r²SCAN in a supercell of 216 atoms. HSE06's and PBEsol's are those, plus the method's own difference from r²SCAN in 64 atoms. Each supercell has one k-point, away from Γ, and a cutoff of 420 eV. The dipoles' long-range part has VASP's Born charges in PBEsol, and the electronic permittivity in r²SCAN from our DFT code. It's multiplied by 1.02 in HSE06 and 0.92 in PBEsol, as fitted to their distant force constants.", "Its third- and fourth-order constants were fitted to the forces in small, randomly shaken supercells, in r²SCAN and in PBEsol. HSE06 has no fit of its own. It takes r²SCAN's, with the third order multiplied by 1.02, the ratio of the two methods' cubic forces in one shaken supercell.", "The conductivity is the lattice's alone, with three-phonon, four-phonon and natural isotope scattering, and is a mean over directions unless one is named. Relaxation times were summed over a mesh of 29,791 wavevectors, except in the three lowest branches, which our own script summed over 6,000 distinct ones that crowd towards Γ. There the three- and four-phonon rates are interpolated, with the three-phonon ones near Γ calculated on meshes two and four times as fine. For longer waves than were calculated, both are taken to fall as the square of the frequency. What the full solution of the Boltzmann equation adds to the relaxation times' result was taken from a mesh of 9,261 wavevectors, and the tunnelling between branches was added."], "known_error": "This method missed our pass mark against measurements at 300 K. For 11 impurities that give few free carriers, r²SCAN's added thermal resistivity is typically off by a factor of 1.6, either way, where the mark was 1.5. The worst three are off by 2.5 to 3, and the conductivity itself typically by 22%. Of 21 pairs of their samples that differ clearly, 15 are in the right order. A twelfth impurity gave no result. It's much worse for dopants that give free carriers. For five in Si, 3C-SiC and GaN, the measured added resistivity is typically four times r²SCAN's, and can be far more, probably because the carriers' own scattering is left out. So these values aren't those of a crystal with that many free carriers. The change in the force constants is cut off beyond the nearest atoms, in every method alike. Against r²SCAN's own forces for a frozen sound wave, on ten dopants, that put the bonds' part of the scattering off by about 10% in the middle of the acoustic band, and by a typical factor of 1.5 (2.7 at worst) at the lowest frequencies tested, either way. Against published calculations of 12 defects, r²SCAN's added resistivity is within 40% for nine. For three shallow dopants it's about two to four times smaller than theirs, which we haven't explained."}, "results": {"r²SCAN": {"mean_conductivity_at_300_K_without_free_carriers_W_per_m_K": {"pure": 477, "1e17 per cm³": 472, "1e18 per cm³": 445, "1e19 per cm³": 342, "1e20 per cm³": 150, "1e21 per cm³": 35.8}, "defects_per_cm3_that_lower_it_by": {"a tenth": 1.8e+18, "half": 3.5e+19}, "with_1e20_defects_per_cm3": {"fall_at_300_K_percent": 69, "added_thermal_resistivity_at_300_K_m_K_per_kW": 4.6, "conductivity_at_300_K_with_part_of_the_scattering_W_per_m_K": {"the change of mass alone": 166, "the change of the bonds alone": 219}, "other_conductivities_W_per_m_K": {"at 200 K": {"pure": 921, "with_defects": 180}, "at 400 K": {"pure": 317, "with_defects": 128}, "at 600 K": {"pure": 190, "with_defects": 98.1}, "with boundaries that limit free paths to 20 nm, at 300 K": {"pure": 37.9, "with_defects": 30.2}, "with boundaries that limit free paths to 100 nm, at 300 K": {"pure": 115, "with_defects": 65.2}, "with boundaries that limit free paths to 1000 nm, at 300 K": {"pure": 282, "with_defects": 97.9}}, "below_which_half_of_the_heat_is_carried_by_relaxation_times_at_300_K": {"frequency_THz": {"pure": 5.7}, "free_path_nm": {"pure": 470}}, "mean_scattering_rates_of_phonons_at_300_K_per_ns": {"2 THz": {"by_the_defects": 4.9, "by_their_mass_alone": 2.0, "by_their_bonds_alone": 0.42, "in_the_pure_crystal": 1.9}, "3 THz": {"by_the_defects": 420, "by_their_mass_alone": 20, "by_their_bonds_alone": 2.6, "in_the_pure_crystal": 9.2}, "4 THz": {"by_the_defects": 230, "by_their_mass_alone": 260, "by_their_bonds_alone": 13, "in_the_pure_crystal": 8.1}, "6 THz": {"by_the_defects": 74, "by_their_mass_alone": 180, "by_their_bonds_alone": 250, "in_the_pure_crystal": 25}, "8 THz": {"by_the_defects": 100, "by_their_mass_alone": 70, "by_their_bonds_alone": 160, "in_the_pure_crystal": 28}, "12 THz": {"by_the_defects": 74, "by_their_mass_alone": 61, "by_their_bonds_alone": 43, "in_the_pure_crystal": 100}}}, "lowest_resonance": {"frequency_THz": 3.3}, "the_guest's_neighbours": [{"to": "4 C", "distance_Å": 2.22, "stretching_constant_eV_per_Å2": 12.8}], "Si's_neighbours_in_the_pure_crystal": [{"to": "4 C", "distance_Å": 1.89, "stretching_constant_eV_per_Å2": 10.0}], "principal_stiffnesses_against_moving_that_atom_alone_eV_per_Å2": {"Gd": [23.4, 23.4, 23.4], "Si in the pure crystal": [26.3, 26.3, 26.3]}}, "HSE06": {"mean_conductivity_at_300_K_without_free_carriers_W_per_m_K": {"pure": 517, "1e17 per cm³": 512, "1e18 per cm³": 483, "1e19 per cm³": 365, "1e20 per cm³": 155, "1e21 per cm³": 36.5}, "defects_per_cm3_that_lower_it_by": {"a tenth": 1.8e+18, "half": 3.2e+19}, "with_1e20_defects_per_cm3": {"fall_at_300_K_percent": 70, "added_thermal_resistivity_at_300_K_m_K_per_kW": 4.5, "conductivity_at_300_K_with_part_of_the_scattering_W_per_m_K": {"the change of mass alone": 173, "the change of the bonds alone": 224}, "other_conductivities_W_per_m_K": {"at 200 K": {"pure": 986, "with_defects": 184}, "at 400 K": {"pure": 344, "with_defects": 133}, "at 600 K": {"pure": 207, "with_defects": 103}, "with boundaries that limit free paths to 20 nm, at 300 K": {"pure": 39.1, "with_defects": 31.1}, "with boundaries that limit free paths to 100 nm, at 300 K": {"pure": 121, "with_defects": 68.0}, "with boundaries that limit free paths to 1000 nm, at 300 K": {"pure": 305, "with_defects": 103}}, "below_which_half_of_the_heat_is_carried_by_relaxation_times_at_300_K": {"frequency_THz": {"pure": 5.8}, "free_path_nm": {"pure": 510}}, "mean_scattering_rates_of_phonons_at_300_K_per_ns": {"2 THz": {"by_the_defects": 5.4, "by_their_mass_alone": 2.0, "by_their_bonds_alone": 0.48, "in_the_pure_crystal": 1.9}, "3 THz": {"by_the_defects": 610, "by_their_mass_alone": 20, "by_their_bonds_alone": 3.0, "in_the_pure_crystal": 8.5}, "4 THz": {"by_the_defects": 180, "by_their_mass_alone": 250, "by_their_bonds_alone": 16, "in_the_pure_crystal": 7.4}, "6 THz": {"by_the_defects": 73, "by_their_mass_alone": 180, "by_their_bonds_alone": 300, "in_the_pure_crystal": 22}, "8 THz": {"by_the_defects": 100, "by_their_mass_alone": 71, "by_their_bonds_alone": 150, "in_the_pure_crystal": 28}, "12 THz": {"by_the_defects": 75, "by_their_mass_alone": 62, "by_their_bonds_alone": 44, "in_the_pure_crystal": 91}}}, "lowest_resonance": {"frequency_THz": 3.2}, "the_guest's_neighbours": [{"to": "4 C", "distance_Å": 2.2, "stretching_constant_eV_per_Å2": 13.6}], "Si's_neighbours_in_the_pure_crystal": [{"to": "4 C", "distance_Å": 1.88, "stretching_constant_eV_per_Å2": 10.5}], "principal_stiffnesses_against_moving_that_atom_alone_eV_per_Å2": {"Gd": [23.4, 23.4, 23.4], "Si in the pure crystal": [27.0, 27.0, 27.0]}}, "PBEsol": {"mean_conductivity_at_300_K_without_free_carriers_W_per_m_K": {"pure": 463, "1e17 per cm³": 458, "1e18 per cm³": 432, "1e19 per cm³": 330, "1e20 per cm³": 144, "1e21 per cm³": 34.7}, "defects_per_cm3_that_lower_it_by": {"a tenth": 1.8e+18, "half": 3.4e+19}, "with_1e20_defects_per_cm3": {"fall_at_300_K_percent": 69, "added_thermal_resistivity_at_300_K_m_K_per_kW": 4.8, "conductivity_at_300_K_with_part_of_the_scattering_W_per_m_K": {"the change of mass alone": 159, "the change of the bonds alone": 208}, "other_conductivities_W_per_m_K": {"at 200 K": {"pure": 892, "with_defects": 174}, "at 400 K": {"pure": 306, "with_defects": 122}, "at 600 K": {"pure": 182, "with_defects": 93.3}, "with boundaries that limit free paths to 20 nm, at 300 K": {"pure": 37.5, "with_defects": 29.8}, "with boundaries that limit free paths to 100 nm, at 300 K": {"pure": 113, "with_defects": 64.4}, "with boundaries that limit free paths to 1000 nm, at 300 K": {"pure": 279, "with_defects": 96.6}}, "below_which_half_of_the_heat_is_carried_by_relaxation_times_at_300_K": {"frequency_THz": {"pure": 5.5}, "free_path_nm": {"pure": 510}}, "mean_scattering_rates_of_phonons_at_300_K_per_ns": {"2 THz": {"by_the_defects": 6.4, "by_their_mass_alone": 2.4, "by_their_bonds_alone": 0.5, "in_the_pure_crystal": 2.6}, "3 THz": {"by_the_defects": 770, "by_their_mass_alone": 27, "by_their_bonds_alone": 3.2, "in_the_pure_crystal": 8.7}, "4 THz": {"by_the_defects": 150, "by_their_mass_alone": 380, "by_their_bonds_alone": 17, "in_the_pure_crystal": 7.2}, "6 THz": {"by_the_defects": 72, "by_their_mass_alone": 140, "by_their_bonds_alone": 270, "in_the_pure_crystal": 25}, "8 THz": {"by_the_defects": 100, "by_their_mass_alone": 68, "by_their_bonds_alone": 130, "in_the_pure_crystal": 32}, "12 THz": {"by_the_defects": 78, "by_their_mass_alone": 66, "by_their_bonds_alone": 35, "in_the_pure_crystal": 100}}}, "lowest_resonance": {"frequency_THz": 3.2}, "the_guest's_neighbours": [{"to": "4 C", "distance_Å": 2.21, "stretching_constant_eV_per_Å2": 13.0}], "Si's_neighbours_in_the_pure_crystal": [{"to": "4 C", "distance_Å": 1.89, "stretching_constant_eV_per_Å2": 10.1}], "principal_stiffnesses_against_moving_that_atom_alone_eV_per_Å2": {"Gd": [22.4, 22.4, 22.4], "Si in the pure crystal": [25.2, 25.2, 25.2]}}}, "agreement": "At 300 K, 1e20 of these defects per cm³ lower the mean conductivity by 69% in r²SCAN, 70% in HSE06 and 69% in PBEsol. So the methods agree closely on the added resistivity, whose largest value is 1.06 times the smallest. Beside that of the Si that it replaces, the guest's mean stiffness is 11% lower in r²SCAN, 13% lower in HSE06 and 11% lower in PBEsol. In every method the change of mass alone scatters more than that of the bonds. The lowest resonance is at 3.3 THz in r²SCAN, 3.2 THz in HSE06 and 3.2 THz in PBEsol.", "structure": {"host": {"cell_in_Å": {"r²SCAN": {"a": 4.354}, "HSE06": {"a": 4.344}, "PBEsol": {"a": 4.358}}, "sites_in_r²SCAN": [["Si", "4a", 0.0, 0.0, 0.0], ["C", "4c", 0.25, 0.25, 0.25]], "starting_structure": "a measured one from the Crystallography Open Database"}, "the_guest's_place_in_r²SCAN_as_fractions_of_the_cell": [0.0, 0.0, 0.0], "nearby_atoms_in_r²SCAN_in_Å_from_the_guest_with_x_along_a_and_y_in_the_plane_of_a_and_b": [["Gd", 0.0, 0.0, 0.0], ["C", 1.28, 1.28, 1.28], ["C", -1.28, 1.28, -1.28], ["C", 1.28, -1.28, -1.28], ["C", -1.28, -1.28, 1.28], ["Si", 2.22, 2.22, 0.03], ["Si", -2.22, -2.22, 0.03], ["Si", -2.22, 0.03, -2.22], ["Si", -0.03, 2.22, -2.22], ["Si", 2.22, 0.03, 2.22], ["Si", -0.03, -2.22, 2.22], ["Si", 2.22, -2.22, -0.03], ["Si", 0.03, -2.22, -2.22], ["Si", 2.22, -0.03, -2.22], ["Si", -2.22, 2.22, -0.03], ["Si", -2.22, -0.03, 2.22], ["Si", 0.03, 2.22, 2.22]]}, "notes": {"on all the methods": ["These values are for this defect alone, spread at random, with no clusters or precipitates. The higher concentrations may be far more than the crystal can dissolve.", "A charged defect comes with free carriers or with other defects that balance its charge, and their own scattering is left out, as is any heat that carriers conduct. For a shallow dopant, the free carriers can scatter more than the dopant does.", "The charge's pull on the ions is included only within the supercell. In 16 tests in r²SCAN, carrying it on to 11 Å by Coulomb's law typically raised the added resistivity by about 10% (from −4 to +21%), so it's probably a little low here, unless other charges screen that pull. The rates at the lowest frequencies typically rose by half, and at most nearly threefold, while some others fell. In 56 more tests it moved the lowest resonance by over 10% in about a tenth, and at most by a factor of two.", "The 4f electrons of Gd are held in the core, as many as Gd³⁺ has.", "Spin–orbit coupling is left out.", "In r²SCAN, the added resistivity at 1e20 per cm³ changes by 7.7% without the finest mesh of wavevectors, by relaxation times, and by 2.5% if the second neighbours' own force constants come from the strain alone.", "In the small supercell, one k-point leaves a force of up to 0.34 eV/Å in r²SCAN on the structure that was relaxed with several. So the defect feels its periodic images strongly there, and the other methods' differences from r²SCAN are less sure.", "The pure crystal's own force constants and scattering rates were calculated once beforehand, in 93 core-hours, which the runs below leave out.", "VASP prints its BRMIX warning once in a charged cell's first, rough run, since that starts from neutral atoms' density. That one is harmless."], "on r²SCAN": ["Left free, it lost some of the symmetry of r²SCAN's structure in the small supercell, but gained under 1 meV by that. The single k-point lacks that symmetry too and is the likely cause, so it was relaxed again with the symmetry held, and that is the structure used."]}, "run_times": ["r²SCAN relaxation in VASP, 3 runs (64 to 216 atoms): 219 to 1,098 s each on 32 vCPUs (AMD EPYC, Intel Xeon).", "r²SCAN relaxation in VASP (64 atoms): 62 s on 16 vCPUs (AMD EPYC).", "r²SCAN force constants in VASP (64 atoms): 319 s on 16 vCPUs (AMD EPYC).", "the change in the force constants, and the supercell's stability, 4 runs: 1 to 2 s each on 4 vCPUs (AMD EPYC).", "r²SCAN force constants in VASP, 2 runs (216 atoms): 859 to 920 s each on 32 vCPUs (AMD EPYC).", "the T-matrix, and the Boltzmann equation in phono3py, 3 runs: 348 to 453 s each on 16 vCPUs (AMD EPYC).", "the scattering's phase shifts, for any resonances, 3 runs: 82 to 106 s each on 16 vCPUs (AMD EPYC).", "HSE06 relaxation in VASP (64 atoms): 260 s on 16 vCPUs (AMD EPYC).", "HSE06 force constants in VASP (64 atoms): 780 s on 16 vCPUs (AMD EPYC).", "PBEsol relaxation in VASP (64 atoms): 49 s on 16 vCPUs (AMD EPYC).", "PBEsol force constants in VASP (64 atoms): 146 s on 16 vCPUs (AMD EPYC)."]}